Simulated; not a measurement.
{"formula": "Mn5Pd6Cu", "space_group": "Immm", "property": "altermagnetism and spin splitting", "method": {"name": "r²SCAN", "program": "dft", "known_error": "Its classing of a given order agreed with a second analysis for all 137 antiferromagnets in our tests, so it is as sure as the calculated order and structure."}, "notes": ["The remaining notes are on the crystal's structure and ground state.", "r²SCAN can give a metal moments that are too large, or that the real one lacks, and can choose the wrong order.", "r²SCAN's large moments on Mn made several metals' volumes over 5% too large in our tests."], "structure": {"cell": {"a": 4.012, "b": 7.187, "c": 12.049}, "sites": [["Mn", "2a", 0, 0, 0], ["Mn", "4i", 0, 0, 0.3349], ["Mn", "4j", 0.5, 0, 0.1659], ["Pd", "4h", 0, 0.2483, 0.5], ["Pd", "8l", 0, 0.2512, 0.1662], ["Cu", "2d", 0.5, 0, 0.5]], "relaxed_in": "r²SCAN", "starting_structure": "a calculated one from the Alexandria database"}, "values": {"is_altermagnet": false, "largest_spin_moment_within_a_sphere_μB": 4.13}, "ground_state": {"method": "r²SCAN", "program": "dft", "energy_above_hull_meV_per_atom": 0, "magnetic_order": "antiferromagnetic"}, "notes_on_the_results": {"notes": ["In the calculated order, spins are opposed in all of the Mn1–Mn3 pairs at 2.83 Å and in all of the Mn2–Mn3 pairs at 2.86 Å. An element's sites are numbered as they come in the structure. The real crystal's pattern can be another.", "It isn't an altermagnet, since a translation takes one spin's atoms to the other's, which makes the two spins' bands the same at every k-point. None of the orders that were searched is one."]}}